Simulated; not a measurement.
{"formula": "Pb2RhF8", "space_group": "P-1", "property": "magnetic ground state among collinear orders", "method": {"name": "r²SCAN", "program": "dft", "known_error": "On insulators without a U in our tests, it told rightly whether a magnet has a net moment or is an antiferromagnet in 124 of 135, missed measured ordered moments by 0.4 μB on average, and gave an order to 9 of 22 that really have none. Its competing phases and elements may have used any of our builds. Put on one zero, their energies agreed within 0.13 meV per atom in nine of ten, but about one magnetic run in fifty ended in another state."}, "notes": ["The moments are spins alone, and a site's is that within a sphere whose radius is about 0.4 of its atom's shortest bond. That holds only a third to three quarters of a 4d or 5d ion's spin.", "A label such as F3 counts that element's sites, in the structure's order.", "The values with spin–orbit coupling rest on a further run, with no atom moved and the spins started along c. All the others leave it out.", "The magnetic orders were compared without spin–orbit coupling, which is strong on Rh, and can change which is lowest."], "caution": "Some of these results are doubtful; see the notes after them.", "structure": {"cell": {"a": 4.754, "b": 6.196, "c": 6.629, "alpha": 72.45, "beta": 72.35, "gamma": 77.25}, "sites": [["Pb", "2i", 0.3481, 0.3389, 0.3465], ["Rh", "1a", 0, 0, 0], ["F", "2i", 0.1912, 0.6036, 0.5624], ["F", "2i", 0.2257, 0.7014, 0.0593], ["F", "2i", 0.2372, 0.1224, 0.1077], ["F", "2i", 0.2648, 0.0627, 0.7019]], "relaxed_in": "r²SCAN", "starting_structure": "a calculated one from the Alexandria database"}, "values": {"magnetic_order": "ferromagnetic", "kind_of_order_is_decided_in_this_method": false, "net_moment_μB_per_formula_unit": 1.0, "magnetisation_T": 0.066, "site_moments_μB": {"Rh": 0.57, "F3": 0.08, "F2": 0.05}, "with_spin_orbit": {"sizes_of_spin_moments_μB": {"Rh": 0.56}, "net_spin_moment_μB_per_formula_unit": 0.98}, "without_it_on_the_same_k_points": {"sizes_of_spin_moments_μB": {"Rh": 0.57}, "net_spin_moment_μB_per_formula_unit": 1.0}, "list_of_orders_from_another_structure_or_filling": [{"order": "spins opposed in none of the Rh–Rh pairs at 4.76 Å and half at 6.42 Å", "energy_meV_per_magnetic_atom": -16.2}, {"order": "spins opposed in all of the Rh–Rh pairs at 4.76 Å and half at 6.42 Å", "energy_meV_per_magnetic_atom": -15.5}, {"order": "spins opposed in none of the Rh–Rh pairs at 4.76 Å and all at 6.42 Å", "energy_meV_per_magnetic_atom": -15.0}, {"order": "parallel spins", "energy_meV_per_magnetic_atom": 0}]}, "ground_state": {"method": "r²SCAN", "program": "dft", "energy_above_hull_meV_per_atom": 5}, "notes_on_the_results": {"notes": ["By their coarse meshes of k-points, the list's energies can be several meV off.", "The runs in the list of orders had another structure, spin state or filling of the orbitals than the ground state, so their energies don't measure the coupling of its spins.", "The crystal's relaxation began in space group C2/m with 11 atoms in the primitive cell, and didn't keep that symmetry.", "The magnetic order is undecided, since the lowest states are too close to rank with confidence. One of them has opposed spins and no net moment, and the values are for another.", "This is the lowest state found from seven collinear starts. The list's distances and energies, per Rh, are from rougher runs with fewer k-points, on the structure to which parallel spins first relaxed. With the two compared states relaxed and with the full k-points, the best other state lies within 0.1 meV per Rh of it. The gap depends on the order: in r²SCAN and on the same k-points, another state, with opposed spins and no net moment, has a gap that is 0.07 eV wider. The list leaves out further states, from +13.6 up.", "Parallel spins gain 51 meV per Rh by a distortion that changes the crystal's symmetry, to which an opposed order led, and the comparison allows for that.", "Without a U, the gap in r²SCAN of a compound with moments on an open d shell can be several times too narrow."]}}